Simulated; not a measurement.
{"formula": "MnSb3(PO4)6", "space_group": "P1", "property": "effective masses", "method": {"name": "r²SCAN+U without spin–orbit coupling or phonons, as the bare bands' conductivity masses, averaged over each edge's carriers at 300 K", "program": "The DFT code and BoltzTraP2 26.3.1"}, "notes": ["A carrier's mass is the harmonic mean over directions.", "The distance to the next band is the least at one k-point, among the states within 0.1 eV of the edge.", "A density-of-states mass is that of one band with both spins which would hold as many carriers.", "The moments are held in their order, which a real crystal may have lost at 300 K. Another order, even of nearly the same energy, can halve or double a heavy mass.", "Values are capped at 50 mₑ. A heavier mass is only rough, and the interpolation's noise can make it far too light.", "These masses can depend strongly on the U, and with the same U two codes differed by a quarter in one of our tests. Real carriers in such a crystal may hop as small polarons, which are left out.", "Coordinates of k are in the reciprocal axes of the conventional cell.", "The remaining notes are on the crystal's structure and ground state.", "In our tests on oxides, the gap in r²SCAN with a U missed measured ones by 0.5 eV on average, and was about as often too wide as too narrow.", "r²SCAN+U can choose the wrong magnetic order, or give one to a crystal that really has none.", "With a U, an order of the d orbitals can distort a crystal far more than it really does."], "caution": "Some of these results are doubtful; see the notes after them.", "structure": {"cell": {"a": 8.253, "b": 8.299, "c": 8.8, "alpha": 62.09, "beta": 89.97, "gamma": 60.62}, "sites": [["Mn", "1a", 0, 0, 0], ["Sb", "1a", 0.2098, 0.5802, 0.6294], ["Sb", "1a", 0.4932, 0.0098, 0.4859], ["Sb", "1a", 0.7017, 0.5938, 0.1119], ["P", "1a", 0.0991, 0.0843, 0.2974], ["P", "1a", 0.3153, 0.0802, 0.8133], ["P", "1a", 0.386, 0.5055, 0.3069], ["P", "1a", 0.5989, 0.514, 0.8068], ["P", "1a", 0.8166, 0.8005, 0.3028], ["P", "1a", 0.8922, 0.7933, 0.813], ["O", "1a", 0.0935, 0.672, 0.7904], ["O", "1a", 0.1304, 0.0386, 0.1496], ["O", "1a", 0.1377, 0.885, 0.4779], ["O", "1a", 0.1758, 0.0106, 0.8551], ["O", "1a", 0.195, 0.6576, 0.1671], ["O", "1a", 0.2357, 0.3023, 0.7931], ["O", "1a", 0.2398, 0.147, 0.3253], ["O", "1a", 0.3453, 0.111, 0.6306], ["O", "1a", 0.3734, 0.479, 0.4925], ["O", "1a", 0.4565, 0.448, 0.7944], ["O", "1a", 0.4884, 0.2739, 0.3373], ["O", "1a", 0.5164, 0.917, 0.9602], ["O", "1a", 0.5233, 0.7293, 0.6225], ["O", "1a", 0.5355, 0.5711, 0.2669], ["O", "1a", 0.559, 0.5715, 0.954], ["O", "1a", 0.6146, 0.9125, 0.329], ["O", "1a", 0.7393, 0.904, 0.637], ["O", "1a", 0.8039, 0.3441, 0.8451], ["O", "1a", 0.835, 0.6287, 0.2656], ["O", "1a", 0.836, 0.9745, 0.1563], ["O", "1a", 0.8671, 0.9613, 0.8509], ["O", "1a", 0.8787, 0.6087, 0.9656], ["O", "1a", 0.8901, 0.2734, 0.2588], ["O", "1a", 0.9721, 0.6595, 0.4864]], "relaxed_in": "r²SCAN+U (U = 1.7 eV on Mn)", "starting_structure": "a calculated one from the Alexandria database"}, "values": {"electron_mass_mₑ": 24, "electron_masses_by_direction_mₑ": {"along c": 10, "along a": 39, "normal to the ac plane": "over 50"}, "electron_density_of_states_mass_mₑ": 9.2, "effective_density_of_conduction_states_at_300_K_per_cm3": 7e+20, "conduction_bottom_at": "zone-boundary point k = (0.5, 0, −0.5)", "distance_to_the_next_conduction_band_of_its_spin_eV": 0.94, "distance_to_the_conduction_bottom_of_the_other_spin_eV": 1.01, "hole_mass_mₑ": "over 50", "hole_masses_by_direction_mₑ": {"at 23° from [1−11]": "over 50", "at 11° from [111]": "over 50", "at 14° from [10−1]": "over 50"}, "hole_density_of_states_mass_mₑ": 15, "effective_density_of_valence_states_at_300_K_per_cm3": 1.4e+21, "valence_top_at": "Γ", "distance_to_the_next_valence_band_of_its_spin_eV": 1.2, "distance_to_the_valence_top_of_the_other_spin_eV": 1.21}, "ground_state": {"method": "r²SCAN+U", "program": "dft", "energy_above_hull_meV_per_atom": 0, "magnetic_order": "ferromagnetic", "kind_of_order_is_decided_in_this_method": false}, "notes_on_the_results": {"notes": ["Electrons, whose edge lies at the zone-boundary point k = (0.5, 0, −0.5): 10.2 mₑ along c, 38.7 along a and 7400 normal to the ac plane, with a harmonic mean of 24.1. Their density-of-states mass, that of one band with both spins which would hold as many carriers as all their valleys do, is 9.16 mₑ. At the edge's own wavevector, the next band of its spin lies 1.68 eV higher. Among the states within 0.1 eV of the edge, that vertical distance falls to about 0.94 eV. The other spin's edge lies about 1.01 eV higher.", "The valence band comes within 0.02 eV of its top at the zone-boundary point k = (0.5, 0, −0.5) too.", "Holes, whose edge lies at Γ: 89 mₑ at 23° from [1−11], 420 at 11° from [111] and 790 at 14° from [10−1], with a harmonic mean of 200. Their band comes within 0.02 eV of that edge at the zone-boundary point k = (0.5, 0, −0.5), where the gap counts as direct. Their density-of-states mass, that of one band with both spins which would hold as many carriers as all their valleys do, is 14.9 mₑ. At the edge's own wavevector, the next band of its spin lies 1.26 eV lower. Among the states within 0.1 eV of the edge, that vertical distance falls to about 1.20 eV. The other spin's edge lies about 1.21 eV lower.", "The gap of these bands, 1.49 eV, is well under HSE06's, 3.17, but HSE06 can overstate the gaps of such compounds, so either may be the nearer.", "The remaining notes are on the crystal's structure and ground state.", "The crystal's relaxation began in space group R3 with 34 atoms in the primitive cell, and didn't keep that symmetry.", "The magnetic order is undecided, since the lowest states are too close to rank with confidence. The spins lie 8.3 Å or more apart and hardly couple, so they would be paramagnetic at all but the lowest temperatures."], "on_the_method": {"known_error": "We have no test on magnets or on bands as narrow as its electrons' and holes', whose masses depend strongly on the functional and the U, and whose real carriers often hop as small polarons."}}, "run_times": {"this_property": ["r²SCAN+U single point with band energies, 5 runs (34 atoms, 108 k-points, spin-polarised): from 82 s (bands at 1 k-point) to 4.9 min (bands at 320 k-points) on 16 vCPUs (AMD EPYC), summing to 15 min.", "BoltzTraP2, band interpolation and Boltzmann transport (34 atoms, 2 bands, 70 irreducible k-points): 2 s on 4 vCPUs (AMD EPYC).", "Together these used 4.0 vCPU-hours."]}}